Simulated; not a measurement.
{"formula": "MnIn2TeO8", "space_group": "Cmmm", "property": "infrared spectrum", "method": {"name": "r²SCAN+U (U = 1.7 eV on Mn), from the harmonic vibrations at Γ and the Born charges, with those charges from Berry phases, and with the electronic permittivity in HSE06", "program": "dft", "known_error": "In our tests of r²SCAN on 200 measured infrared and Raman lines of 41 crystals, half of the frequencies were within 1.6% and nine in ten within 7%, soft ones worst, but no intensity was compared with a measurement; none of those tests was on a magnet."}, "notes": ["In our tests HSE06's electronic permittivity was 5% below the measured one in MnO, and 7 to 25% below PBEsol+U's in four oxides.", "By symmetry, the optical modes are 5Ag + 3B1g + 4B2g + 3B3g, seen in Raman spectra alone; 6B1u + 6B2u + 5B3u, seen in infrared spectra alone; and Au, seen in neither.", "Only a few kinds of bond are examined in naming a mode's motion, so it may also stretch others.", "The magnetic order has less symmetry than the atoms, and the modes are averaged over its domains, so any splitting that it causes is left out.", "The lines are at their harmonic, transverse frequencies. Stability away from Γ wasn't calculated. Intensities are areas, averaged over directions and for a mole of the formula as it's written. A relative one has the largest as 100, and is null where symmetry forbids the line. Brackets give the direction of the field that is absorbed. Only the main shares of the kinetic energy are given.", "The values leave out spin–orbit coupling.", "The remaining notes are on the crystal's structure and ground state.", "In our tests on oxides, the gap in r²SCAN with a U missed measured ones by 0.5 eV on average, and was about as often too wide as too narrow.", "r²SCAN+U can choose the wrong magnetic order, or give one to a crystal that really has none."], "caution": "Some of these results are doubtful; see the notes after them.", "values": {"infrared_active_lines": 17, "strongest_line_cm-1": 541, "its_intensity_km_per_mol": 2302, "total_intensity_km_per_mol": 11202, "highest_polar_longitudinal_frequency_cm-1": 839, "lines": [{"frequency_cm-1": 92, "symmetry": "B1g", "relative_intensity": null, "raman_active": true, "kinetic_energy": "O 100%"}, {"frequency_cm-1": 104, "symmetry": "B2g", "relative_intensity": null, "raman_active": true, "kinetic_energy": "In 88%"}, {"frequency_cm-1": 109, "symmetry": "B3g", "relative_intensity": null, "raman_active": true, "kinetic_energy": "In 99%"}, {"frequency_cm-1": 159, "symmetry": "B1u (∥ c)", "relative_intensity": 5, "raman_active": false, "kinetic_energy": "In 42%, Te 34%, Mn 18%"}, {"frequency_cm-1": 169, "symmetry": "B2u (∥ b)", "relative_intensity": 26, "raman_active": false, "kinetic_energy": "In 50%, O 37%"}, {"frequency_cm-1": 188, "symmetry": "B2u (∥ b)", "relative_intensity": 3, "raman_active": false, "kinetic_energy": "O 39%, Te 33%, Mn 28%"}, {"frequency_cm-1": 229, "symmetry": "B2u (∥ b)", "relative_intensity": 0, "raman_active": false, "kinetic_energy": "O 73%, Te 17%"}, {"frequency_cm-1": 235, "symmetry": "B3u (∥ a)", "relative_intensity": 13, "raman_active": false, "kinetic_energy": "In 44%, O 32%, Te 23%"}, {"frequency_cm-1": 244, "symmetry": "B1g", "relative_intensity": null, "raman_active": true, "kinetic_energy": "O 100%"}, {"frequency_cm-1": 278, "symmetry": "Ag", "relative_intensity": null, "raman_active": true, "kinetic_energy": "In 97%"}, {"frequency_cm-1": 278, "symmetry": "B3u (∥ a)", "relative_intensity": 10, "raman_active": false, "kinetic_energy": "Te 35%, Mn 32%, O 31%"}, {"frequency_cm-1": 289, "symmetry": "B2u (∥ b)", "relative_intensity": 2, "raman_active": false, "kinetic_energy": "O 51%, Mn 38%"}, {"frequency_cm-1": 298, "symmetry": "B2g", "relative_intensity": null, "raman_active": true, "kinetic_energy": "O 93%"}, {"frequency_cm-1": 308, "symmetry": "Au", "relative_intensity": null, "raman_active": false, "kinetic_energy": "O 100%"}, {"frequency_cm-1": 330, "symmetry": "B1u (∥ c)", "relative_intensity": 92, "raman_active": false, "kinetic_energy": "Mn 52%, O 40%", "motion": "stretches Mn–O"}, {"frequency_cm-1": 375, "symmetry": "B1g", "relative_intensity": null, "raman_active": true, "kinetic_energy": "O 100%"}, {"frequency_cm-1": 392, "symmetry": "B1u (∥ c)", "relative_intensity": 79, "raman_active": false, "kinetic_energy": "O 51%, Te 32%"}, {"frequency_cm-1": 408, "symmetry": "B3u (∥ a)", "relative_intensity": 11, "raman_active": false, "kinetic_energy": "Mn 42%, O 38%"}, {"frequency_cm-1": 413, "symmetry": "B3g", "relative_intensity": null, "raman_active": true, "kinetic_energy": "O 99%", "motion": "stretches Mn–O"}, {"frequency_cm-1": 453, "symmetry": "B2u (∥ b)", "relative_intensity": 8, "raman_active": false, "kinetic_energy": "O 93%", "motion": "stretches Mn–O"}, {"frequency_cm-1": 467, "symmetry": "B2g", "relative_intensity": null, "raman_active": true, "kinetic_energy": "O 100%"}, {"frequency_cm-1": 530, "symmetry": "Ag", "relative_intensity": null, "raman_active": true, "kinetic_energy": "O 99%", "motion": "stretches Mn–O"}, {"frequency_cm-1": 533, "symmetry": "B1u (∥ c)", "relative_intensity": 13, "raman_active": false, "kinetic_energy": "O 90%"}, {"frequency_cm-1": 541, "symmetry": "B3u (∥ a)", "relative_intensity": 100, "raman_active": false, "kinetic_energy": "O 84%, Mn 15%", "motion": "stretches Mn–O"}, {"frequency_cm-1": 557, "symmetry": "B3g", "relative_intensity": null, "raman_active": true, "kinetic_energy": "O 100%", "motion": "stretches Te–O"}, {"frequency_cm-1": 578, "symmetry": "B2g", "relative_intensity": null, "raman_active": true, "kinetic_energy": "O 95%"}, {"frequency_cm-1": 590, "symmetry": "B2u (∥ b)", "relative_intensity": 37, "raman_active": false, "kinetic_energy": "O 83%", "motion": "stretches Te–O"}, {"frequency_cm-1": 594, "symmetry": "B1u (∥ c)", "relative_intensity": 0, "raman_active": false, "kinetic_energy": "O 94%"}, {"frequency_cm-1": 650, "symmetry": "Ag", "relative_intensity": null, "raman_active": true, "kinetic_energy": "O 100%", "motion": "stretches Te–O"}, {"frequency_cm-1": 666, "symmetry": "B3u (∥ a)", "relative_intensity": 84, "raman_active": false, "kinetic_energy": "O 91%", "motion": "stretches Te–O"}, {"frequency_cm-1": 685, "symmetry": "B1u (∥ c)", "relative_intensity": 4, "raman_active": false, "kinetic_energy": "O 96%", "motion": "stretches Te–O"}, {"frequency_cm-1": 719, "symmetry": "Ag", "relative_intensity": null, "raman_active": true, "kinetic_energy": "O 98%", "motion": "stretches Mn–O"}, {"frequency_cm-1": 770, "symmetry": "Ag", "relative_intensity": null, "raman_active": true, "kinetic_energy": "O 100%", "motion": "stretches Te–O"}]}, "structure": {"cell": {"a": 6.568, "b": 6.913, "c": 6.203}, "sites": [["Mn", "2a", 0, 0, 0], ["In", "4l", 0, 0.5, 0.2424], ["Te", "2d", 0, 0, 0.5], ["O", "4g", 0.2819, 0, 0], ["O", "4h", 0.2901, 0, 0.5], ["O", "8n", 0, 0.1774, 0.2545]], "relaxed_in": "r²SCAN+U (U = 1.7 eV on Mn)", "starting_structure": "a guess, made by putting other elements into a known structure and scaling its cell"}, "ground_state": {"method": "r²SCAN+U", "program": "dft", "energy_above_hull_meV_per_atom": 94, "magnetic_order": "antiferromagnetic"}, "notes_on_the_results": {"notes": ["The second strongest line, at 330 cm⁻¹, is 92% as strong as the strongest, so a small error could make them change places.", "The Born charges, as means over directions and each element's atoms, are 4.28 for Mn, 3.78 for In, 5.50 for Te and −2.17 for O. A line's dipole needn't follow from the mean Born charges, since their principal values run from 1.94 to 5.59 for Mn, from 3.00 to 7.95 for Te and from −4.53 to −1.03 for O."]}, "run_times": {"this_property": ["r²SCAN+U finite-difference Γ-point phonons with their ground state (24 atoms, 96 k-points, spin-polarised): 6.1 min on 16 vCPUs (AMD EPYC).", "r²SCAN+U single point with Berry-phase polarisation, 22 runs (24 atoms, 200 k-points, spin-polarised): 18 s to 1.9 min each on 16 vCPUs, summing to 23 min.", "HSE06 single point (24 atoms, 36 k-points, spin-polarised): 40 s on 16 vCPUs (AMD EPYC).", "HSE06 DFPT permittivity and Born charges with their ground state (24 atoms, 36 k-points, further k-points of its own for the field's response, spin-polarised): 7.7 min on 32 vCPUs (AMD EPYC).", "Together these used 12 vCPU-hours."]}}